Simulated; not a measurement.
{"formula": "Ca3N2", "space_group": "R-3c", "property": "Seebeck coefficient against doping and temperature", "of": {"carriers": "holes"}, "method": {"name": "Boltzmann equation at a constant relaxation time, on r²SCAN's bands with spin–orbit coupling", "program": "The DFT code and BoltzTraP2 26.3.1", "known_error": "In our only tests with gaps over 1 eV in r²SCAN, on three oxides and TiCoSb, whose gaps reach 2.2 eV, it fell short of all 14 measured coefficients, typically by a third."}, "notes": ["BoltzTraP2 interpolated the bands from 139 k-points that symmetry leaves distinct, and misses further points near the edges by about 2 meV.", "Each mass is that of one parabolic band with as many holes and the same conductivity or Seebeck coefficient. Those are of the holes alone, and count the undoped crystal's own among them.", "The values without an axis are for grains of all orientations side by side.", "While one sign of carrier conducts, the coefficient depends on how the relaxation time changes with energy, and not on its length. The second set of values has scattering in proportion to the density of states, which in doped crystals missed measurements by more, nearly always falling short, and sometimes had the wrong sign.", "Doping only moves the Fermi level in the static crystal's bands, which is crude at 10²¹ per cm³. Phonon drag and polarons are left out, and whether the crystal can be so doped or so heated isn't calculated.", "The remaining notes are on the crystal's structure and ground state.", "A real form can lie above another if it is made at high pressure or temperature. DFT can also misrank two forms, as r²SCAN puts rutile above anatase, and hcp Co above bcc.", "The gap in r²SCAN is typically 20 to 30% too narrow, by our tests."], "caution": "Some of these results are doubtful; see the notes after them.", "values": {"net_doping_per_cm3": [1e+18, 1e+19, 1e+20, 1e+21], "seebeck_coefficient_microvolt_per_K": {"300 K": [745, 547, 350, 162], "600 K": [817, 619, 420, 224], "900 K": [635, 654, 459, 261]}, "seebeck_coefficient_with_scattering_by_density_of_states_microvolt_per_K": {"300 K": [696, 498, 302, 124], "600 K": [772, 576, 378, 183], "900 K": [-711, 389, 418, 224]}, "seebeck_coefficient_by_axis_microvolt_per_K": {"a": {"300 K": [736, 538, 341, 153], "600 K": [803, 604, 406, 210], "900 K": [648, 639, 443, 245]}, "c": {"300 K": [771, 572, 375, 185], "600 K": [847, 649, 451, 254], "900 K": [612, 682, 486, 289]}}, "conductivity_over_relaxation_time_1e18_per_ohm_m_s": {"300 K": [0.012, 0.12, 1.2, 11], "600 K": [0.009, 0.09, 0.89, 8.4], "900 K": [0.0079, 0.068, 0.68, 6.5]}, "conductivity_over_relaxation_time_by_axis_1e18_per_ohm_m_s": {"a": {"300 K": [0.013, 0.13, 1.3, 12], "600 K": [0.0092, 0.092, 0.91, 8.5], "900 K": [0.0074, 0.065, 0.65, 6.1]}, "c": {"300 K": [0.0089, 0.089, 0.9, 9.1], "600 K": [0.0085, 0.085, 0.85, 8.4], "900 K": [0.0089, 0.074, 0.74, 7.3]}}, "undoped_seebeck_coefficient_microvolt_per_K": {"900 K": -541}, "undoped_seebeck_coefficient_with_scattering_by_density_of_states_microvolt_per_K": {"900 K": -616}, "undoped_seebeck_coefficient_by_axis_microvolt_per_K": {"a": {"900 K": -523}, "c": {"900 K": -564}}, "undoped_conductivity_over_relaxation_time_1e18_per_ohm_m_s": {"900 K": 0.0098}, "undoped_conductivity_over_relaxation_time_by_axis_1e18_per_ohm_m_s": {"a": {"900 K": 0.0082}, "c": {"900 K": 0.013}}, "undoped_carriers_of_each_sign_per_cm3": {"900 K": 1.1e+17}, "fermi_level_below_the_valence_band_top_eV": {"300 K": [-0.17, -0.11, -0.04, 0.03], "600 K": [-0.39, -0.27, -0.15, -0.02], "900 K": [-0.63, -0.45, -0.27, -0.09]}, "conductivity_mass_in_electron_masses": {"300 K": [2.4, 2.4, 2.4, 2.6], "600 K": [3.1, 3.1, 3.2, 3.3], "900 K": [4.1, 4.1, 4.2, 4.4]}, "seebeck_mass_in_electron_masses": {"300 K": [7.0, 7.0, 7.0, 6.8], "600 K": [6.1, 6.1, 6.1, 5.9], "900 K": [5.5, 5.5, 5.5, 5.4]}, "highest_power_factor_over_relaxation_time_1e10_W_per_m_K2_s": {"300 K": 29, "600 K": 43, "900 K": 44}, "doping_at_that_power_factor_per_cm3": {"300 K": 1e+21, "600 K": 1e+21, "900 K": 1e+21}, "seebeck_coefficient_at_that_power_factor_microvolt_per_K": {"300 K": 164, "600 K": 224, "900 K": 261}, "gap_of_these_bands_eV": 1.22}, "structure": {"cell": {"a": 6.162, "c": 16.507}, "sites": [["Ca", "18e", 0.2991, 0, 0.25], ["N", "12c", 0, 0, 0.1461]], "relaxed_in": "r²SCAN", "starting_structure": "a calculated one from the Materials Project"}, "ground_state": {"method": "r²SCAN", "program": "dft", "energy_above_hull_meV_per_atom": 17, "magnetic_order": "none"}, "notes_on_the_results": {"notes": ["The undoped crystal's own electrons and holes change the coefficient by 10 μV/K or more up to 10¹⁸ per cm³ at 900 K, and the second set's often at heavier doping and lower temperature too. Those values hang on the gap, and on giving electrons and holes the same relaxation time. r²SCAN usually makes a gap too narrow. HSE06 gives these bands a gap of 1.72 eV.", "The bands have a gap of 1.22 eV, against a gap of 1.22 eV without spin–orbit coupling.", "Within 0.3 eV of their top, the valence bands have maxima at the zone-boundary point k = (0, 0.5, 1) (3 valleys), at a point near k = (0, 0.29, 0.17) (6 valleys, 0.10 eV lower), at Γ (one valley, 0.18 eV lower) and at a point near k = (0.32, 0.31, 0.18) (6 valleys, 0.24 eV lower). Here k is in the reciprocal axes of the conventional cell. Valleys with a barrier of under 15 meV between them count as one.", "The undoped values hang on the gap, and the coefficient above all on the assumption that electrons and holes have the same relaxation time. At 300 and 600 K the gap is too wide for the sums to give them.", "The highest power factor is sought among the dopings of 10¹⁷ to 10²¹ per cm³ that give the coefficient the carriers' own sign, and leave the Fermi level within 0.5 eV of the gap. At 600 and 900 K it is still rising at one of those limits.", "The remaining notes are on the crystal's structure and ground state.", "The crystal lies 17 meV per atom above another structure of this formula, one from the Materials Project in space group Ia-3."]}, "run_times": {"this_property": ["r²SCAN+SOC single point with band energies, 3 runs (10 atoms, 4×4×4 k-mesh): from 8 s (bands at 32 k-points) to 16 s (bands at 116 k-points) on 16 vCPUs (AMD EPYC), summing to 32 s.", "BoltzTraP2, band interpolation and Boltzmann transport (10 atoms, 11 bands, 139 irreducible k-points): 6 s on 4 vCPUs (AMD EPYC).", "BoltzTraP2, band interpolation and search for valleys (10 atoms, 11 bands, 139 irreducible k-points): 3 s on 4 vCPUs (AMD EPYC).", "Together these used 9.1 vCPU-minutes."]}}